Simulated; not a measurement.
{"formula": "NbOCl2", "space_group": "C2", "property": "effective masses", "method": {"name": "r²SCAN+rVV10 without spin–orbit coupling or phonons, as the bare bands' conductivity masses, averaged over each edge's carriers at 300 K", "program": "The DFT code and BoltzTraP2 26.3.1"}, "notes": ["The layers lie in the bc plane.", "A carrier's mass is the harmonic mean over directions.", "The distance to the next band is the least at one k-point, among the states within 0.1 eV of the edge.", "Coordinates of k are in the reciprocal axes of the conventional cell."], "caution": "Some of these results are doubtful; see the notes after them.", "values": {"electron_mass_mₑ": 1.0, "electron_masses_by_direction_mₑ": {"along b": 0.45, "at 5° from c": 1.8, "at 5° from the normal to the bc plane": 11}, "electron_mass_within_layers_mₑ": 0.72, "electron_density_of_states_mass_mₑ": 1.9, "effective_density_of_conduction_states_at_300_K_per_cm3": 6.4e+19, "conduction_bottom_at": "zone-boundary point k = (1, 0, −0.5)", "distance_to_the_next_conduction_band_eV": 0.31, "hole_mass_mₑ": 24, "hole_masses_by_direction_mₑ": {"normal to the bc plane": 19, "along b": 25, "along c": 30}, "hole_mass_within_layers_mₑ": 27, "hole_density_of_states_mass_mₑ": 26, "effective_density_of_valence_states_at_300_K_per_cm3": 3.4e+21, "valence_top_at": "near k = (1.06, 0.4, −0.24)", "distance_to_the_next_valence_band_eV": 1.82}, "structure": {"cell": {"a": 12.893, "b": 3.873, "c": 6.698, "beta": 105.65}, "sites": [["Nb", "4c", 0.0003, 0, 0.2811], ["O", "4c", 0.0012, 0.4674, 0.2726], ["Cl", "4c", 0.1353, 0.9561, 0.0691], ["Cl", "4c", 0.1564, 0.9621, 0.5827]], "relaxed_in": "r²SCAN+rVV10", "starting_structure": "a calculated one from the Materials Project"}, "ground_state": {"method": "r²SCAN+rVV10", "program": "dft", "energy_above_hull_meV_per_atom": 0, "magnetic_order": "none"}, "notes_on_the_results": {"notes": ["The gap of these bands, 1.10 eV, is well under HSE06's with spin–orbit coupling, 1.85, so their edges may be other states than the real ones, or have other shapes.", "The remaining notes are on the crystal's structure and ground state.", "At its size, the gap in r²SCAN+rVV10 is typically 20 to 40% too narrow, by our tests, and can be under half the real one."], "on_the_method": {"known_error": "We have no test on bands as narrow as its holes', whose masses depend strongly on the functional, and whose real carriers often hop as small polarons."}}, "run_times": {"this_property": ["r²SCAN+rVV10 single point with band energies, 5 runs (8 atoms, 72 k-points): from 8 s (bands at 109 k-points) to 19 s (bands at 320 k-points) on 16 vCPUs (Intel Xeon), summing to 59 s.", "r²SCAN+rVV10 single point with band energies (8 atoms, 72 k-points, bands at 1 k-point): 11 s on 4 vCPUs (Intel Xeon).", "BoltzTraP2, band interpolation and Boltzmann transport (8 atoms, 3 bands, 618 irreducible k-points): 8 s on 4 vCPUs (AMD EPYC).", "Together these used 17 vCPU-minutes."]}}